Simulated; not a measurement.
{"formula": "CsRb2At3", "space_group": "P-3m1", "property": "effective masses", "method": {"name": "r²SCAN+rVV10 without spin–orbit coupling or phonons, as the bare bands' conductivity masses, averaged over each edge's carriers at 300 K", "program": "The DFT code and BoltzTraP2 26.3.1", "known_error": "Without spin–orbit coupling, masses in compounds of Tl, Pb, Bi, Po or At can be far off, and in our tests on two lead chalcogenides were about four times the measured ones or more."}, "notes": ["A carrier's mass is the harmonic mean over directions.", "The distance to the next band is the least at one k-point, among the states within 0.1 eV of the edge.", "Spin–orbit coupling on its heavy atoms can change the masses markedly.", "The remaining notes are on the crystal's structure and ground state.", "Nearly all the compounds of At from which the hull is built are copies of like elements' compounds, so a missing competing phase is likelier than usual.", "Spin–orbit coupling, left out unless a result names it, is strong in At. In our r²SCAN tests it raised four astatides' formation energies by 0.2 eV per At atom, lowered KAtF₄'s by as much, and narrowed the astatides' gaps by up to 0.9 eV.", "The gap in r²SCAN+rVV10 is typically 20 to 30% too narrow, by our tests.", "With spin–orbit coupling a gap in r²SCAN+rVV10 is usually too narrow, so it needn't be nearer the real one than the gap without."], "values": {"electron_mass_mₑ": 0.29, "electron_masses_by_direction_mₑ": {"in the ab plane": 0.3, "along c": 0.29}, "electron_density_of_states_mass_mₑ": 0.29, "effective_density_of_conduction_states_at_300_K_per_cm3": 3.9e+18, "conduction_bottom_at": "Γ", "distance_to_the_next_conduction_band_eV": 1.23, "hole_mass_mₑ": 2.3, "hole_masses_by_direction_mₑ": {"in the ab plane": 2.2, "along c": 2.5}, "hole_density_of_states_mass_mₑ": 3.8, "effective_density_of_valence_states_at_300_K_per_cm3": 1.8e+20, "valence_top_at": "Γ", "distance_to_the_next_valence_band_eV": 0.0}, "structure": {"cell": {"a": 5.36, "c": 13.176}, "sites": [["Cs", "1a", 0, 0, 0], ["Rb", "2d", "1/3", "2/3", 0.3397], ["At", "1b", 0, 0, 0.5], ["At", "2d", "1/3", "2/3", 0.8204]], "relaxed_in": "r²SCAN+rVV10", "starting_structure": "a guess, made by putting other elements into another crystal's structure, with its cell estimated from like compounds, by learned potentials and a fit to DFT's volumes"}, "ground_state": {"method": "r²SCAN+rVV10", "program": "dft", "energy_above_hull_meV_per_atom": 16, "magnetic_order": "none"}, "run_times": {"this_property": ["r²SCAN+rVV10 single point with band energies, 2 runs (6 atoms, 36 k-points): 19 s (bands at 31 k-points) and 36 s (bands at 56 k-points) on 4 vCPUs (Intel Xeon).", "r²SCAN+rVV10 single point with band energies, 4 runs (6 atoms, 36 k-points): from 12 s (bands at 94 k-points) to 30 s (bands at 320 k-points) on 16 vCPUs, summing to 74 s.", "BoltzTraP2, band interpolation and Boltzmann transport (6 atoms, 9 bands, 321 irreducible k-points): 12 s on 4 vCPUs (Intel Xeon).", "Together these used 24 vCPU-minutes."]}}